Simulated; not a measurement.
{"formula": "ZrRhSi", "space_group": "Pnma", "property": "Bader charges", "method": {"name": "r²SCAN, with Bader's analysis of the density", "program": "our DFT code", "known_error": "In our tests on over 100 crystals, our DFT code's and VASP's mean charges of an element differed by 0.01 e in the median, and by about 0.3 e at most, in perchlorates, where our DFT code's match a calculation with all the electrons."}, "notes": ["A Bader charge is not an oxidation state: in a salt it's usually smaller, and in an alloy it also counts how the atoms share the space.", "Our own script averages the atoms' charges, and gives any maximum of the density on a bond between two like atoms of a non-metal or metalloid to those atoms.", "Electrons between the atoms, as in an electride, count as an atom's unless the density has a maximum there."], "values": {"mean_charges_e": {"Zr": 1.63, "Rh": -1.23, "Si": -0.4}, "mean_basin_volumes_Å3": {"Zr": 13.6, "Rh": 19.0, "Si": 15.4}}, "structure": {"cell": {"a": 6.576, "b": 3.929, "c": 7.431}, "sites": [["Zr", "4c", 0.0176, 0.25, 0.1867], ["Rh", "4c", 0.1471, 0.25, 0.5669], ["Si", "4c", 0.2762, 0.25, 0.8859]], "relaxed_in": "r²SCAN", "starting_structure": "a calculated one from the Open Quantum Materials Database"}, "ground_state": {"method": "r²SCAN", "program": "our DFT code", "energy_above_hull_meV_per_atom": 0, "magnetic_order": "none"}, "run_times": {"this_property": ["Our DFT code, r²SCAN single point with Bader charges (12 atoms, 450 k-points): 27 s on 4 vCPUs (AMD EPYC)."]}}